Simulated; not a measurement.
{"formula": "La3SbO7", "space_group": "Cmcm", "property": "band gap", "method": {"name": "HSE06, without phonons or spin–orbit coupling, but for the values that name the coupling", "program": "dft", "known_error": "In our tests on crystals other than halides to which it gave 4 to 6 eV, HSE06 missed 14 measured band gaps by 0.4 eV on average, nearly always too narrow, and 28 edges of absorption by as much, either way."}, "notes": ["The change that spin–orbit coupling makes to the gap is from HSE06 made self-consistent with it.", "Coordinates of k are in the reciprocal axes of the conventional cell.", "The remaining notes are on the crystal's structure and ground state.", "A crystal with this formula and space group has been made, but this one began from another, predicted structure, and needn't have the same arrangement of atoms."], "caution": "The crystal's structure or ground state is in some doubt; see the notes after the results.", "values": {"band_gap_eV": 4.53, "gap_type": "indirect", "valence_top_at": "zone-boundary point k = (0, 1, 0)", "conduction_bottom_at": "Γ", "least_direct_gap_eV": 4.77, "least_direct_gap_at": "Γ", "band_gap_with_spin_orbit_eV": 4.53, "least_direct_gap_with_spin_orbit_eV": 4.77}, "structure": {"cell": {"a": 7.762, "b": 11.089, "c": 7.835}, "sites": [["La", "4a", 0, 0, 0], ["La", "8g", 0.2357, 0.2648, 0.25], ["Sb", "4b", 0, 0.5, 0], ["O", "4c", 0, 0.1335, 0.25], ["O", "4c", 0, 0.4447, 0.25], ["O", "4c", 0, 0.8717, 0.25], ["O", "16h", 0.1873, 0.3791, 0.5266]], "relaxed_in": "r²SCAN", "starting_structure": "a calculated one from the Alexandria database"}, "ground_state": {"method": "r²SCAN", "program": "dft", "energy_above_hull_meV_per_atom": 5, "band_gap_eV": 3.59, "band_gap_with_spin_orbit_eV": 3.59, "magnetic_order": "none"}, "notes_on_the_results": {"notes": ["The remaining notes are on the crystal's structure and ground state.", "The crystal lies 5 meV per atom above another structure of this formula, one from the Materials Project in space group Cmcm too but with its atoms arranged differently."]}, "run_times": {"this_property": ["HSE06 single point with band energies, 2 runs (22 atoms, 3×3×3 k-mesh): 17 s (bands at 1 k-point) and 26 s (bands at 6 k-points) on 16 vCPUs (AMD EPYC).", "HSE06+SOC single point with band energies (22 atoms, 3×3×3 k-mesh, bands at 1 k-point): 94 s on 32 vCPUs (AMD EPYC).", "Together these used 62 vCPU-minutes."]}}